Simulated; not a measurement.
{"formula": "CoNi5Ir2", "space_group": "Pbam", "property": "relaxed structure and formation energy", "method": {"name": "r²SCAN", "program": "dft", "known_error": "On magnetic metals in our tests, it missed measured formation enthalpies by 0.08 eV per atom and volumes by 2% on average. Its competing phases and elements may have used any of our builds. Put on one zero, their energies agreed within 0.13 meV per atom in nine of ten, but about one magnetic run in fifty ended in another state."}, "notes": ["A learned potential took the relaxation's first steps, and DFT finished it. No distortion of lower symmetry was looked for, except any that an order of spins or orbitals brings, so the crystal may be unstable against one.", "The values with spin–orbit coupling rest on a further run, with no atom moved and the spins started along c. All the others leave it out.", "The hull is built from a list of measured and predicted phases of these elements, in the same method. Most of those were relaxed by a learned potential and then loosely by DFT, which in a few left the potential's cell as it was.", "In our tests the cohesive energies of 22 transition metals missed by 0.4 eV per atom on average, and a compound carries its elements' errors in proportion.", "The states at the Fermi level are averaged over about 0.1 eV.", "A label such as Ni1 counts that element's sites, in the structure's order.", "The formation energy is relative to ferromagnetic fcc Co (lower in r²SCAN than its usual form), ferromagnetic fcc Ni and fcc Ir.", "Our list of phases has no other structure of this formula, so none was compared.", "r²SCAN puts the magnetic metals Cr, Fe and Co too low in energy beside many of their compounds, so one that has been made can seem unstable, most of all where that element is among its competing phases. In our tests, the formation energies of CoSb, Co₂P, Zr₂Co, HfCo₂, FeGe, FeSi and Cr₃Si lay about 0.1 to 0.2 eV per atom above measured ones, but those of Pt's alloys with Cr or Fe (CrPt₃, FePt, FePt₃ and Fe₃Pt) lay about as far below.", "The magnetic orders were compared without spin–orbit coupling, which is strong on Ir, and can change which is lowest.", "r²SCAN can give a metal moments that are too large, or that the real one lacks, and can choose the wrong order."], "structure": {"cell": {"a": 5.109, "b": 10.226, "c": 3.582}, "sites": [["Co", "2a", 0, 0, 0], ["Ni", "2c", 0, 0.5, 0], ["Ni", "4g", 0.0101, 0.2483, 0], ["Ni", "4h", 0.2428, 0.626, 0.5], ["Ir", "4h", 0.2433, 0.8759, 0.5]], "relaxed_in": "r²SCAN", "before_relaxation": {"source": "a calculated one from the Alexandria database", "space_group": "Pbam", "cell": {"a": 5.156, "b": 10.316, "c": 3.597}, "sites": [["Co", "2a", 0, 0, 0], ["Ni", "2c", 0, 0.5, 0], ["Ni", "4g", 0.0061, 0.2483, 0], ["Ni", "4h", 0.2466, 0.6244, 0.5], ["Ir", "4h", 0.2459, 0.8751, 0.5]]}}, "values": {"formation_energy_eV_per_atom": 0.017, "energy_above_hull_meV_per_atom": 34, "cohesive_energy_eV_per_atom": 5.26, "band_gap_eV": 0.0, "states_at_fermi_level_per_eV_per_atom": 1.0, "unenhanced_sommerfeld_coefficient_mJ_per_K2_per_mol_of_atoms": 2.36, "density_g_per_cm3": 13.08, "volume_Å3_per_atom": 11.7, "magnetic_order": "ferromagnetic", "kind_of_order_is_decided_in_this_method": true, "net_moment_μB_per_formula_unit": 7.83, "formation_energy_with_spin_orbit_eV_per_atom": 0.011, "band_gap_with_spin_orbit_eV": 0.0, "states_at_fermi_level_with_spin_orbit_per_eV_per_atom": 1.03, "dimensions_of_bonding": 3, "is_polar": false, "nearest_neighbours_Å": {"Co–Ir": 2.52, "Ni–Ni": 2.52}, "neighbours": {"Co": "4 Ir at 2.52 Å and 8 Ni (2 at 2.54, 2 at 2.55 and 4 at 2.57 Å) [cuboctahedron]", "Ni1": "6 Ni (4 at 2.53 and 2 at 2.57 Å), 2 Co at 2.55 Å and 4 Ir at 2.56 Å [cuboctahedron]", "Ni2": "7 Ni at 2.52 to 2.57 Å, 1 Co at 2.54 Å and 4 Ir at 2.55 Å [cuboctahedron]", "Ni3": "6 Ni (2 at 2.52, 2 at 2.53 and 2 at 2.56 Å), 4 Ir (1 at 2.55 and 3 at 2.56 Å) and 2 Co at 2.57 Å [cuboctahedron]", "Ir": "2 Co at 2.52 Å and 10 Ni (5 at 2.55 and 5 at 2.56 Å) [cuboctahedron]"}, "shortest_distances_of_other_pairs_Å": {"Ir–Ir": 3.55, "Co–Co": 3.58}, "lowest_mixture_of_other_formulas": [{"formula": "NiIr", "space_group": "I4_1/amd", "share_of_atoms": 0.5, "formation_energy_eV_per_atom": -0.021, "structure_is_from": "Alexandria"}, {"formula": "CoNi8", "space_group": "I4/mmm", "share_of_atoms": 0.321, "formation_energy_eV_per_atom": -0.007, "structure_is_from": "Alexandria"}, {"formula": "CoNi", "space_group": "Pmma", "share_of_atoms": 0.179, "formation_energy_eV_per_atom": -0.024, "structure_is_from": "our own calculations"}], "energy_above_that_mixture_meV_per_atom": 34}, "run_times": {"relaxation_and_ground_state": ["The learned potential PET-OMat, first guess at the structure, which DFT may not use (16 atoms): 15 s on 4 vCPUs (AMD EPYC).", "r²SCAN single point, 2 runs (16 atoms): 29 s (60 k-points, spin-polarised) and 32 s (180 k-points, light settings) on 4 vCPUs (Intel Xeon).", "r²SCAN single point, 40 runs (spin-polarised): from 6 s (16 atoms, 192 k-points, light settings) to 2.4 min (32 atoms, 96 k-points, light settings) on 16 vCPUs, summing to 29 min.", "r²SCAN relaxation, 3 runs (16 atoms, spin-polarised): from 24 s (480 k-points, 4 steps) to 35 s (216 k-points, 5 steps) on 16 vCPUs, summing to 93 s.", "r²SCAN single point, 2 runs (spin-polarised, light settings): 55 s (32 atoms, 96 k-points) and 14 min (16 atoms, 180 k-points) on 16 vCPUs.", "r²SCAN single point (32 atoms, 96 k-points, spin-polarised, light settings): 8.2 min on 32 vCPUs (Intel Xeon).", "r²SCAN single point with band energies (16 atoms, 480 k-points, bands at 228 k-points, spin-polarised): 39 s on 16 vCPUs (AMD EPYC).", "r²SCAN single point with density of states (16 atoms, 96 k-points, 768-point k-mesh for the density of states, spin-polarised): 70 s on 16 vCPUs (Intel Xeon).", "r²SCAN+SOC single point with density of states (16 atoms, 96 k-points, 768-point k-mesh for the density of states): 85 s on 16 vCPUs (Intel Xeon).", "Together these used 17 vCPU-hours."]}}